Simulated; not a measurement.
{"formula": "La2Ir3PtSi4", "space_group": "P-4m2", "property": "optical response and colour of a metal", "method": {"name": "r²SCAN", "program": "dft", "known_error": "In our tests on 21 metals, its reflectance near 633 nm missed the measured one by 4 percentage points in the median, but by 19 to 28 in copper, TiN and AuAl₂, and in an earlier test by 38 in VN."}, "notes": ["The spectrum is that of independent particles, without local fields or spin–orbit coupling. The free electrons' damping isn't calculated, but taken as 0.1 eV. The transitions between bands are smeared by 0.1 eV, and their lifetimes, which would smooth peaks and dips, are left out.", "A reflectance is a flat surface's at normal incidence, and the colour is that of its mirror reflection in daylight. They and ε are means over polarisations. The film is free-standing and has that mean ε, and the sunlight is AM1.5G. The sphere is far smaller than the wavelength, and a value for a range is a mean over photon energy. The dip is the lowest clear local minimum from 390 to 750 nm, and its place is only rough.", "r²SCAN misplaces the f levels of La, so the transitions from or to them are unreliable.", "The lowest plasmon is taken as the first energy at which ε₁ rises through zero with an ε₂ under 2, or under 5 if that zero is sharp. The strongest peak of energy loss can lie far higher. Over 8 eV ε₁ often grazes zero, so the plasmon can be many eV wide, and another zero could have counted. Its energy hasn't been tested against measurement."], "values": {"unscreened_plasma_energy_of_free_electrons_eV": 3.92, "least_unscreened_plasma_energy_over_polarisations_eV": 1.97, "polarisation_of_plasmon_and_onset": "across c", "lowest_plasmon_eV": 16.34, "interband_onset_eV": null, "reflectance_percent": {"450 nm": 36, "550 nm": 44, "633 nm": 54, "650 nm": 57}, "permittivity_at_633_nm": {"ε1": -4.4, "ε2": 13}, "dip_in_reflectance": {"wavelength_nm": 450, "reflectance_percent": 36}, "interband_ε2": {"0.5 eV": 45, "0.75 eV": 40, "1 eV": 36, "1.25 eV": 31, "1.5 eV": 27, "2 eV": 12, "3 eV": 11, "5 eV": 9.1}, "plasmonic_quality_−ε1/ε2_at_633_nm": 0.34, "colour_CIELAB": {"L*": 73, "a*": 5, "b*": 9, "C*": 10}, "sunlight_absorbed_by_an_opaque_piece_percent": 44, "daylight_through_a_10_nm_film_percent": 38, "width_of_hyperbolic_range_eV": 0.0, "absorption_of_a_small_sphere_in_water_um2_per_um3": {"400 to 700 nm": 19, "700 to 1350 nm": 5.4}, "mean_interband_ε2_from_800_to_2500_nm": 35}, "structure": {"cell": {"a": 4.198, "c": 10.072}, "sites": [["La", "2g", 0, 0.5, 0.2596], ["Ir", "1a", 0, 0, 0], ["Ir", "2g", 0, 0.5, 0.6251], ["Pt", "1b", 0.5, 0.5, 0], ["Si", "1c", 0.5, 0.5, 0.5], ["Si", "1d", 0, 0, 0.5], ["Si", "2g", 0, 0.5, 0.8659]], "relaxed_in": "r²SCAN", "starting_structure": "a calculated one from the Alexandria database"}, "ground_state": {"method": "r²SCAN", "program": "dft", "energy_above_hull_meV_per_atom": 64, "magnetic_order": "none"}, "notes_on_the_results": {"notes": ["The free electrons' plasma energy is 3.92 eV (4.6 across c and 2.0 along c). The plasmon is given for light polarised across c, where the crystal conducts best. That polarisation's ε₁ first rises through zero at 1.12 eV, but with an ε₂ of 28 that is too damped to count as a plasmon. The lowest zero that is sharp, or has little loss, is the plasmon at 16.34 eV.", "For light polarised across c, the ε₂ of the transitions between bands is already over 1 at 0.3 eV, the lowest energy that is looked at, so no onset is given. A clear window, in which it stays under 1 just above the plasmon, is looked for only where the plasmon lies under 5 eV.", "At 633 nm, depending on the polarisation, it reflects 51% across c and 60% along c, a contrast of 9 points.", "The absorption of a small sphere of it in water has no strong, clear peak between 0.5 and 5 eV, but rises to 42 μm² per μm³ by 5 eV. The sphere's plasmon needs ε₁ near −3.5 and a small ε₂.", "From 6.59 eV to 7.39 eV, ε₁ is negative for one polarisation and positive for another, and that is the widest of several such stretches. But to count as hyperbolic it has to be larger in size than ε₂ in both, and no such range is 0.05 eV wide. Within that stretch it comes nearest at 6.97 eV, where ε is 1.2 + 7.8i across c and −1.1 + 7.4i along c."]}, "run_times": {"this_property": ["r²SCAN single point with independent-particle optics (10 atoms, 384 k-points, 192-point k-mesh for the optics, 153 bands, k·p interpolation between the k-points): 2.0 min on 4 vCPUs (AMD EPYC)."]}}